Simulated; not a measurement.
{"formula": "SrZnAsO", "space_group": "P-3m1", "property": "band gap under pressure", "method": {"name": "r²SCAN, from cells of slightly less and more volume with the shape and atoms relaxed, at 0 K", "program": "dft", "known_error": "In our tests of r²SCAN on nine mostly stiff crystals without moments, the gap's dE/d ln V was on average 1.0 eV from the measured one and its dE/dP 7 meV per GPa, though a soft crystal's error per GPa can be many times that."}, "notes": ["The remaining notes are on the crystal's structure and ground state.", "The gap of an oxide of Zn, Cd, In or tetravalent Sn in r²SCAN is often half the real one."], "caution": "Some of these results are doubtful; see the notes after them.", "structure": {"cell": {"a": 4.259, "c": 10.001}, "sites": [["Sr", "2d", "1/3", "2/3", 0.1316], ["Zn", "2d", "1/3", "2/3", 0.6728], ["As", "2c", 0, 0, 0.3779], ["O", "2d", "1/3", "2/3", 0.8837]], "relaxed_in": "r²SCAN", "starting_structure": "a calculated one from the Alexandria database"}, "values": {"gap_slope_with_pressure_meV_per_GPa": 6.2, "gap_slope_with_log_volume_eV": -0.45, "least_direct_gap_slope_with_log_volume_eV": -0.45, "hydrostatic_bulk_modulus_GPa": 72.8}, "ground_state": {"method": "r²SCAN", "program": "dft", "energy_above_hull_meV_per_atom": 23, "band_gap_eV": 0.32, "magnetic_order": "none"}, "notes_on_the_results": {"notes": ["With 1% less and more volume (steps of 0.01 in ln V), and the shape and atoms relaxed, the pressure changes by +0.74 and −0.71 GPa, which is a bulk modulus of 72.8 GPa. Each 1% of volume changes a by 0.32% and c by 0.36%.", "The r²SCAN gap changes by +5 meV when squeezed and by −5 meV when stretched, so dE/d ln V is −0.45 eV and dE/dP is 6.2 meV per GPa.", "The gap stays direct, so the least direct gap has nearly the same slope.", "A slope of under 1 eV in the volume is within the method's error, so even its sign is unsure."]}, "run_times": {"this_property": ["r²SCAN relaxation in a fixed cell, 5 runs (8 atoms, 243 k-points): from 11 s (1 step) to 23 s (4 steps) on 4 vCPUs (AMD EPYC), summing to 84 s.", "r²SCAN single point with band energies, 3 runs (8 atoms, bands at 33 k-points): from 11 s (144 k-points) to 13 s (243 k-points) on 4 vCPUs (AMD EPYC), summing to 35 s.", "Together these used 7.9 vCPU-minutes."]}}